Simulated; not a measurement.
{"step": "Mo(CH3C(O)CHC(CH2)O)* → Mo* + CH3C(O)CHC(CH2)O*", "face": "Mo(111)", "about": "Part of a network of reactions for the thermal atomic layer deposition of Mo on itself. The slab was cut from the crystal at rev-vdW-DF2's lattice (a = 3.149 Å), and is 9.7 Å thick, with its lowest 50% of atoms held. In rev-vdW-DF2 its surface energy is 8% above that of the lowest face that was tried, (110). In rev-vdW-DF2's tests of this slab with Cl, CO and an adatom, a finer k-mesh than the energies' moved an energy of adsorption by up to 0.03 eV (1.5%), a wider cell (where the site was the same) by 0.010 eV (0.6%), and more held layers by 0.06 eV (3.7%), where the percentages are of those energies' mean size.", "method": "Plane-wave PAW DFT in our DFT code. rev-vdW-DF2 made the structures and vibrations, from starts that learned potentials proposed, and r²SCAN+rVV10, optB88-vdW and RPBE are single points on those structures. optB88-vdW is close kin to rev-vdW-DF2, so their agreement shows little, and RPBE has no dispersion, so it binds large fragments too weakly. A star marks what is adsorbed. Each fragment is alone in its cell on a clean face, where a film that grows is crowded and rough. Energies are electronic, with no zero-point energy unless they say so. The slab is Mo84, with its lowest 42 atoms held, in a cell of 1.20 nm² by 27.5 Å, with a dipole correction. Its k-mesh is 2×2 shifted for structures and 3×3 shifted for energies, which are extrapolated from a Gaussian smearing of 0.2 eV. Each energy had a search for lower electronic states. rev-vdW-DF2's also tested for a magnet, and the other methods have spin only where it found one. Wavenumbers are with the slab held still, so by the reduced mass the stretch of a bond to one of its atoms is too low, by up to about half where that atom is much the lighter. Reactants and products are each at their lowest found, and apart, from runs that aren't among those timed here. Atoms count as bonded within 1.22 times the sum of their covalent radii plus 0.1 Å, and hollows of different stacking aren't told apart.", "search": "The learned potential PET-MAD began 32 scans, and refined the lowest, which it also tried at 24 other places. Another learned potential climbed from 32 copies of the lowest tops. A second search began from a low pose of Mo(CH3C(O)CHC(CH2)O)* that DFT had relaxed. DFT tried 3 of the lowest paths, and a lower one may exist. Moves between sites and conformers are taken to be faster than the step. One calculator jumped between all these structures, which is the likely cause of any warning on its trajectory's energy.", "known_errors": ["Against 15 barriers of small molecules on Ru, Rh, Ir and NiAl, derived from measurements (three are those of functionals that match molecular beams, one of them RPBE), the mean absolute error was 0.41 eV (46% of the mean size) in rev-vdW-DF2, 0.50 (55%) in r²SCAN+rVV10, 0.35 (39%) in optB88-vdW and 0.16 (18%) in RPBE. On average rev-vdW-DF2 put the 7 from the gas 0.56 eV (77%) too low, the 5 splittings on the surface 0.29 eV (31%) too low and the 3 recombinations 0.28 eV (22%) too high. In rev-vdW-DF2, 29 differences between them of over 0.2 eV (0.87 on average) were 58% off, and 86% had the right sign. So rev-vdW-DF2 missed our pass mark (0.2 eV and 25%, with differences under 50% off and 85% right in sign). RPBE met it. Trends between faces are barely tested. No measured case had a halogen, a precursor or a large ligand, or was on Mo or a silicide.", "In all 26 whole reactions that were checked against tabulated enthalpies (of metal halides, carbonyls and RuO₄), all four methods put the way from the gaseous precursor to the film too far uphill, by a mean 1.6 to 1.9 eV a molecule (47% to 57% of the mean size). Their spread doesn't show this error, and how it's shared among the steps is unknown.", "A random 162 steps were searched again on PET-MAD alone, about three times as hard and from another seed. In rev-vdW-DF2 its top was over 0.1 eV lower (about 14% of a typical barrier) in 24, and that much higher in 11. Only 10 of the lower ones were converged saddles that lead to the products, and those were at most 0.5 eV lower.", "As a test of the program alone, VASP made r²SCAN+rVV10 single points on the same structures for 1099 steps of smaller fragments without spin. Its barriers differed from our DFT code's by a mean 0.004 eV (0.6% of their mean size), and by at most 0.03."], "outcome": "The top is a saddle that was converged on DFT's forces, with a negative curvature along its mode. DFT relaxations from its two sides gave the structures before and after it. Those could stop at 0.05 eV/Å, so either may be a shelf and no true minimum.", "top_above_the_reactants_eV": {"rev-vdW-DF2": 0.41, "r²SCAN+rVV10": 0.38, "optB88-vdW": 0.35, "RPBE": 0.29, "range": "0.12 eV, 34% of their mean size (0.06 eV without RPBE)"}, "reaction_energy_eV": {"rev-vdW-DF2": 0.14, "r²SCAN+rVV10": 0.16, "optB88-vdW": 0.06, "RPBE": 0.0, "range": "0.16 eV, of values near zero (0.10 eV without RPBE)", "signs": "too near zero to tell"}, "rates": {"about": "By transition-state theory, at kT/h over the highest in free energy of the top and the two sides, with no tunnelling, diffusion or count of equivalent paths. Where two fragments meet, a constant is per site, and is to be multiplied by both coverages. The adsorbate's atoms vibrate harmonically on a rigid slab, with imaginary modes and those under 50 cm⁻¹ raised to that, which understates the entropy of what is loosely bound.", "°C": [200, 300, 400], "forward": {"rev-vdW-DF2_zero_point_change_to_the_top_eV": -0.01, "rev-vdW-DF2_prefactor_over_the_top_at_300_°C_per_s": "1.6e+13", "log10_rate_constant_per_s": {"rev-vdW-DF2": [8.9, 9.7, 10.3], "r²SCAN+rVV10": [9.2, 10.0, 10.5], "optB88-vdW": [9.5, 10.2, 10.7], "RPBE": [10.1, 10.7, 11.1], "range": [1.2, 1.0, 0.8], "range_without_RPBE": [0.6, 0.5, 0.4]}}, "backward": {"rev-vdW-DF2_zero_point_change_to_the_top_eV": -0.03, "rev-vdW-DF2_prefactor_over_the_top_at_300_°C_per_s": "3.4e+12", "log10_rate_constant_per_s": {"rev-vdW-DF2": [10.0, 10.5, 10.8], "r²SCAN+rVV10": [10.5, 10.9, 11.1], "optB88-vdW": [9.8, 10.3, 10.6], "RPBE": [9.8, 10.3, 10.6], "range": [0.7, 0.6, 0.5], "range_without_RPBE": [0.7, 0.6, 0.5]}}}, "in_rev-vdW-DF2": {"apart": {"Mo(CH3C(O)CHC(CH2)O)*": "Mo to 7 Mo; C to 1 Mo (×4); O to 2 Mo (×2); H to 1 Mo", "Mo*": "Mo to 7 Mo", "CH3C(O)CHC(CH2)O*": "C to 1 Mo (×3); O to 2 Mo (×2); C to 2 Mo"}, "along_the_path": {"before": {"eV_against_the_top_on_the_structures_mesh": -0.02, "parting_Mo1–C2_Å": 2.56, "bonded": "Mo to 7 Mo; C to 1 Mo (×3); O to 2 Mo (×2); C to 2 Mo"}, "top": {"eV_against_the_top_on_the_structures_mesh": 0.0, "parting_Mo1–C2_Å": 2.78, "bonded": "Mo to 7 Mo; C to 1 Mo (×3); O to 3 Mo; C to 2 Mo; O to 2 Mo"}, "after": {"eV_against_the_top_on_the_structures_mesh": -0.23, "parting_Mo1–C2_Å": 3.56, "bonded": "Mo to 7 Mo; C to 1 Mo (×3); O to 2 Mo (×2); C to 2 Mo"}}, "at_the_top": {"bonds_to_the_slab_Å": {"Mo1–Mo(s)": [2.43, 2.65, 2.65, 2.67, 3.01, 3.03, 3.09], "C2–Mo(s)": [2.26], "C5–Mo(s)": [2.44], "O6–Mo(s)": [2.34, 2.45, 2.45], "C7–Mo(s)": [2.4], "C9–Mo(s)": [2.39, 2.55], "O14–Mo(s)": [2.13, 2.14]}, "own_bonds_Å": {"C2–C5": 1.47, "C5–O6": 1.35, "C5–C7": 1.44, "C7–C9": 1.44, "C9–C10": 1.52, "C9–O14": 1.39}, "bader_charge_e": -1.79, "bader_charges_e": {"Mo1": -0.02, "C2": -0.32, "C5": 0.53, "O6": -1.15, "C7": -0.17, "C9": 0.34, "C10": 0.03, "O14": -1.11}, "work_function_eV": {"clean": 4.27, "with_it": 3.83}, "d_band_centre_of_the_bonded_atoms_when_clean_eV": -0.16, "largest_move_of_a_slab_atom_Å": 0.19, "wavenumbers_cm-1": "52i 95 119 126 130 185 203 204 227 235 260 299 342 357 383 460 499 545 596 646 708 812 855 862 959 984 1006 1074 1168 1234 1262 1348 1367 1394 1401 1415 2889 2937 2945 2979 3014 3022", "structure_Å": "Mo1 0.00 0.00 0.87; C2 -1.38 1.97 2.27; H3 -1.56 1.03 2.81; H4 -0.68 2.64 2.79; C5 -2.60 2.64 1.80; O6 -2.41 3.88 1.29; C7 -3.91 2.07 1.96; H8 -3.92 1.22 2.66; C9 -5.20 2.67 1.73; C10 -6.32 2.21 2.64; H11 -6.34 1.12 2.76; H12 -7.30 2.51 2.23; H13 -6.21 2.67 3.64; O14 -5.35 3.99 1.33; Mo(s) 0.04 -0.01 -1.56; Mo(s) -2.52 0.47 -0.70; Mo(s) 0.91 -2.54 -0.64; Mo(s) 1.74 1.95 -0.66; Mo(s) -0.84 2.40 0.12; Mo(s) 2.50 -0.53 0.09; Mo(s) -1.61 -1.95 0.07; Mo(s) -1.63 4.86 -0.69; Mo(s) -4.09 5.21 0.11; Mo(s) -4.92 0.95 0.10; Mo(s) -5.83 3.34 -0.65"}}, "run_times": ["a search for a fragment's poses with the learned potential PET-MAD (98 atoms): 1,064 s on 16 vCPUs (AMD EPYC).", "a search for a step's saddles with the learned potential PET-MAD, 2 runs (98 atoms): 1,818 to 1,821 s each on 16 vCPUs (Intel Xeon).", "rev-vdW-DF2 search for a saddle and its ends in our DFT code, with the learned potential PET-MAD choosing the steps, 3 runs (98 atoms): 1,126 to 1,262 s each on 16 vCPUs (AMD EPYC, Intel Xeon).", "rev-vdW-DF2 relaxation of a slab in our DFT code (84 atoms): 71 s on 16 vCPUs (Intel Xeon).", "rev-vdW-DF2 single point on a slab in our DFT code, with a search for lower electronic states, 3 runs (84 to 98 atoms): 73 to 667 s each on 16 vCPUs (AMD EPYC, Intel Xeon).", "r²SCAN+rVV10 single point on a slab in our DFT code, with a search for lower electronic states, 2 runs (84 to 98 atoms): 220 to 306 s each on 16 vCPUs (AMD EPYC).", "optB88-vdW single point on a slab in our DFT code, with a search for lower electronic states, 2 runs (84 to 98 atoms): 70 to 115 s each on 16 vCPUs (AMD EPYC).", "RPBE single point on a slab in our DFT code, with a search for lower electronic states, 2 runs (84 to 98 atoms): 80 to 220 s each on 16 vCPUs (AMD EPYC, Intel Xeon).", "searches for saddles and their ends with a learned potential, and not DFT (98 atoms): 31 s on one shared H100.", "rev-vdW-DF2 force constants of an adsorbate by finite differences in our DFT code, 3 runs (98 atoms): 625 to 2,220 s each on 16 vCPUs (AMD EPYC, Intel Xeon)."]}